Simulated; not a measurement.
{"formula": "Na2PbP2O7", "space_group": "P-1", "property": "band gap", "method": {"name": "HSE06, without phonons or spin–orbit coupling, but for the values that name the coupling", "program": "dft", "known_error": "In our tests on 56 compounds of Tl, Pb or Bi, HSE06 without spin–orbit coupling missed the measured gap by 0.5 eV on average, and was usually too wide."}, "notes": ["The change that spin–orbit coupling makes to the gap is from HSE06 made self-consistent with it.", "In our tests on 16 gaps under 4 eV, HSE06 with the coupling was 0.2 eV narrower than measured on average, and it can be 1 eV narrower in an ionic crystal.", "Coordinates of k are in the reciprocal axes of the conventional cell."], "values": {"band_gap_eV": 5.62, "gap_type": "direct", "valence_top_at": "zone-boundary point k = (0.5, −0.5, 0)", "conduction_bottom_at": "zone-boundary point k = (0.5, −0.5, 0)", "least_direct_gap_eV": 5.62, "band_gap_with_spin_orbit_eV": 5.3, "least_direct_gap_with_spin_orbit_eV": 5.3}, "structure": {"cell": {"a": 5.502, "b": 6.915, "c": 9.371, "alpha": 105.9, "beta": 96.77, "gamma": 108.7}, "sites": [["Na", "2i", 0.0909, 0.2856, 0.4927], ["Na", "2i", 0.3488, 0.6325, 0.2711], ["Pb", "2i", 0.1378, 0.1306, 0.8732], ["P", "2i", 0.2512, 0.6374, 0.8589], ["P", "2i", 0.4776, 0.8602, 0.6577], ["O", "2i", 0.0143, 0.6941, 0.8168], ["O", "2i", 0.2163, 0.4076, 0.7605], ["O", "2i", 0.2357, 0.0258, 0.342], ["O", "2i", 0.3257, 0.0134, 0.6748], ["O", "2i", 0.332, 0.6553, 0.5241], ["O", "2i", 0.3441, 0.6793, 0.027], ["O", "2i", 0.4962, 0.7978, 0.8137]], "relaxed_in": "r²SCAN", "starting_structure": "a measured one from the Crystallography Open Database"}, "ground_state": {"method": "r²SCAN", "program": "dft", "energy_above_hull_meV_per_atom": 0, "band_gap_eV": 4.82, "band_gap_with_spin_orbit_eV": 4.49, "magnetic_order": "none"}, "notes_on_the_results": {"notes": ["The valence bands are as high at a point near k = (0.5, −0.33, 0), to within 0.01 eV."]}, "run_times": {"this_property": ["HSE06 single point with band energies, 2 runs (24 atoms): 23 s (18 k-points, bands at 4 k-points) and 37 s (24 k-points, bands at 5 k-points) on 16 vCPUs (AMD EPYC).", "HSE06+SOC single point with band energies (24 atoms, 18 k-points, bands at 4 k-points): 2.3 min on 32 vCPUs (AMD EPYC).", "Together these used 91 vCPU-minutes."]}}